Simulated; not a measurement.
{"formula": "V5Te8", "space_group": "P-3m1", "property": "orbital make-up of the electronic states", "method": {"name": "r²SCAN+rVV10, with Löwdin's projections of the states", "program": "our DFT code", "known_error": "In our tests on 61 crystals, our DFT code and VASP agreed within 0.05 eV on a centre and 1 point on a share nine times in ten, but another choice of orbitals often changes a share by 10 to 60% of itself, and typically moves a centre by 0.1 eV, or by 0.3 for an early metal's d and 0.7 for a metal's p."}, "notes": ["Our DFT code projects the states on free atoms' orbitals, made orthogonal by Löwdin's method, and our own script averages over energy, so counts and shares are approximate.", "A shell's centre is the mean energy of the middle 80% of its filled states, over all its element's atoms, and its marks are the means around their 10% and 90% points. Its count includes its share of the bonds, so a formally empty shell has one too.", "Energies are from the Fermi level, and states are counted down to −17 eV. A shell may have gaps between its marks, so its centre is a mean and needn't be a level. Weight in a distant band can pull a mark far out, and the centre too.", "Densities of states are of both spins, and are converged to about 5%, except beside narrow peaks and in dips. Those at the Fermi level are averaged over about 0.1 eV, so beside a steep edge they take in its tail.", "The rest of the states lies in shells that aren't named, such as most elements' outer s, or in no orbital, as between the atoms. Most metals' empty p shells aren't projected on, so their neighbours' counts and shares take in part of that weight.", "These states are calculated without spin–orbit coupling, which would split Te 5p.", "The remaining notes are on the crystal's structure and ground state.", "r²SCAN+rVV10 can give a metal moments that are too large, or that the real one lacks, and can choose the wrong order.", "r²SCAN's large moments on V made several metals' volumes over 5% too large in our tests."], "caution": "The crystal's structure or ground state is in some doubt; see the notes after the results.", "structure": {"cell": {"a": 7.76, "c": 6.268}, "sites": [["V", "1a", 0, 0, 0], ["V", "1b", 0, 0, 0.5], ["V", "3e", 0.5, 0, 0], ["Te", "2d", "1/3", "2/3", 0.2515], ["Te", "6i", 0.1682, 0.8318, 0.7461]], "relaxed_in": "r²SCAN+rVV10", "starting_structure": "a guess, made by putting other elements into another crystal's structure, and relaxing or resizing it with learned potentials"}, "values": {"filled_shells": {"V 3d": {"electrons_per_atom": 3.9, "centre_eV": -1.66, "lower_mark_eV": -4.1, "upper_mark_eV": -0.4}, "Te 5s": {"electrons_per_atom": 1.8, "centre_eV": -11.3, "lower_mark_eV": -12.2, "upper_mark_eV": -9.0}, "Te 5p": {"electrons_per_atom": 4.4, "centre_eV": -2.95, "lower_mark_eV": -4.9, "upper_mark_eV": -1.1}}, "states_at_the_fermi_level_per_eV_per_atom": 0.68, "mean_states_per_eV_per_atom_in_ranges_from_the_fermi_level": {"−1.5 to 0 eV": 0.78, "−0.3 to 0 eV": 0.46, "0 to 0.3 eV": 0.61, "0 to 1.5 eV": 0.48}, "shares_at_the_fermi_level_percent": {"V 3d": 76, "Te 5p": 21, "Te 5s": 1, "the rest": 2}, "states_at_the_fermi_level_per_eV_per_atom_of_its_element": {"V 3d": 1.34, "Te 5s": 0.012, "Te 5p": 0.23}}, "ground_state": {"method": "r²SCAN+rVV10", "program": "our DFT code", "energy_above_hull_meV_per_atom": 57, "magnetic_order": "ferromagnetic"}, "notes_on_the_results": {"notes": ["Within 1.5 eV of the Fermi level the density of states, per eV and atom and averaged over about 0.1 eV, is highest (1.11) at −0.75 eV. Within 1.5 eV of the Fermi level it is lowest (0.26) at +1.00 eV.", "The remaining notes are on the crystal's structure and ground state.", "The search of magnetic orders also led to another form, with space group C2/m and 25.16 Å³ per atom, which is 3 meV per atom lower.", "Another structure of this formula, one from the Materials Project in space group C2/m, lies 40 meV per atom below the crystal."]}, "run_times": {"this_property": ["Our DFT code, r²SCAN+rVV10 single point with density of states (13 atoms, 6×6×6 k-mesh, 1,100-point k-mesh for the density of states, spin-polarised): 89 s on 16 vCPUs (AMD EPYC)."]}}